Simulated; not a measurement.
{"material": "amorphous As₁₆Si₇Se₇₇", "family": "chalcogenide glasses", "design": {"Ge": 0, "As": 16, "Sb": 0, "Si": 7, "Ga": 0, "chalcogens": {"Se": 100}}, "nominal_atomic_percent": {"As": 16, "Si": 7, "Se": 77.0}, "method": "A learned potential (a NEP fitted to r²SCAN-D3) cooled 16 melts of about 400 atoms from 1400 K at 0.5 K/ps in LAMMPS. The melts were cooled under 0.1 GPa, which was then released. The densities and neighbours are the potential's, at 300 K, over the 16 that stayed amorphous. The mean coordination counts an atom's neighbours, which lie within 1.18 times the sum of the covalent radii. The neighbours are counted in the same way. The rest are means over small cells, which the potential quenched faster. r²SCAN-D3 in the DFT code relaxed the atoms without spin, in a cell whose volume the potential had set, and HSE06 was run on the result. A gap lies between a cell's highest filled and lowest empty levels at Γ. The gap without tail states leaves about four orbitals per hundred atoms out of each band. The formation energy is from the elements' crystals, with no correction. The quench is many orders of magnitude faster than any real melt's, and the glass has no hydrogen or pores, so a deposited film may be denser or lighter. This composition may crystallise or unmix when it is really melted. In tests r²SCAN-D3 lowered the potential's resting cells by 20 to 75 meV/atom, so the potential's structures are approximate.", "check_against_measurements": {"summary": "This method's density was compared with 44 bulk chalcogenide glasses. It was 5% low on average and 12% low at worst, and a change between any two was off by 4.4% (root mean square). Between like glasses of one series it did no better than keeping the volume of an atom constant. The error follows the composition, for a reason that is unchecked. Ge–As–Se glasses with at most 25% Ge and at least 60% Se were 6 to 10% too light and GeS₂ 12%, while selenides with 33 to 40% Ge were within 2%, glasses with Ga within about 3%, and tellurides 0 to 5% too light. The number density is the same quantity over the known mean mass, so it has the same errors. No deposited film was compared, and nor was any gap, formation energy or coordination number.", "properties": {"density": {"bar": "met", "least_change_taken_as_resolved": "13%"}, "number density": {"bar": "met", "least_change_taken_as_resolved": "13%"}}}, "density_g_per_cm3": {"mean": 3.968, "standard_error": 0.006}, "atoms_per_nm3": {"mean": 31.959, "standard_error": 0.051}, "mean_coordination": {"mean": 2.305, "standard_error": 0.001}, "formation_energy_ev_per_atom": {"mean": -0.07, "standard_error": 0.006}, "r2scan_gap_ev": {"mean": 1.175, "standard_error": 0.195}, "r2scan_gap_without_tail_states_ev": {"mean": 1.817, "standard_error": 0.017}, "hse06_gap_ev": {"mean": 1.701, "standard_error": 0.243}, "hse06_gap_without_tail_states_ev": {"mean": 2.408, "standard_error": 0.02}, "each_glass_density_g_per_cm3": [3.955, 4.015, 3.97, 3.946, 3.954, 3.967, 3.997, 3.952, 3.948, 4.019, 3.973, 3.937, 3.952, 3.937, 3.975, 3.984], "neighbours": {"As": {"As": {"number": 0.008, "distance_angstrom": 2.505}, "Se": {"number": 3.013, "distance_angstrom": 2.439}}, "Si": {"Se": {"number": 4.0, "distance_angstrom": 2.294}}, "Se": {"As": {"number": 0.626, "distance_angstrom": 2.439}, "Si": {"number": 0.364, "distance_angstrom": 2.294}, "Se": {"number": 1.013, "distance_angstrom": 2.369}}}, "small_cells": {"asked": 6, "relaxed": 6, "with_hse06": 6, "whose_relaxation_ended_early": 0, "with_crystalline_order": 0}, "run_times": ["a learned potential's quench at 0.5 K/ps in LAMMPS, 4 melts to a run, 4 runs (400 atoms): 6,930 to 7,084 s each on 4 vCPUs (AMD EPYC).", "a learned potential's quench of 6 small cells in LAMMPS (79 atoms): 259 s on 4 vCPUs (AMD EPYC).", "r²SCAN-D3 relaxation, 6 runs (78 to 82 atoms): 309 to 1,074 s each on 16 vCPUs (AMD EPYC, Intel Xeon).", "r²SCAN-D3 single point, 6 runs (78 to 82 atoms): 10 to 20 s each on 16 vCPUs (AMD EPYC, Intel Xeon).", "HSE06 single point, 6 runs (78 to 82 atoms): 30 to 69 s each on 16 vCPUs (AMD EPYC, Intel Xeon)."]}